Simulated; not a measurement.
{"formula": "Zn4Se3S", "space_group": "P-43m", "property": "point defect", "of": {"defect": "S on Se's site"}, "method": {"name": "r²SCAN supercell at one k-point, searched from several starting structures in PBEsol, corrected for its size, and set against HSE06's band edges, with the energies of the states that are stable or nearly so from a larger supercell of 96 atoms", "program": "VASP 6.6.1, with our DFT code for the band edges and the permittivity, and pydefect 0.10.1 for the correction", "known_error": "This sort of defect wasn't checked systematically, but donors' levels deeper than 0.1 eV were 0.4 eV from measured ones on average, and anion vacancies' 0.6 eV; formation energies were 0.5 eV off for Schottky and Frenkel pairs, nearly all in halides, and a like calculation of neutral oxygen vacancies was 0.8 eV off; those tests had no larger supercell."}, "notes": ["An electron that might trap itself beside it wasn't sought. Only the nearest neighbours are listed, so longer bonds may be left out. HSE06 often makes so wide a gap too narrow, by a few tenths of an eV or, in the widest, by over 2 eV, so levels may lie further from one edge or both than is given, and one just inside the true gap may be missed. The edges' error also passes into the formation energies of charged states, and of those with a shallow or localised carrier.", "The remaining notes are on the crystal's structure and ground state.", "The gap in r²SCAN is typically 20 to 30% too narrow, by our tests."], "caution": "Some of these results are doubtful; see the notes after them.", "values": {"host_band_gap_eV": 2.58, "stable_charges": [0], "transition_levels": [], "formation_energy_with_fermi_level_at_valence_band_top_eV": {"0": 0.07}, "formation_energy_with_fermi_level_in_mid_gap_eV": 0.07, "growth_for_these_energies": {"favours_the_defect": "most", "chemical_potentials_from_elements_at_0_K_eV": {"S": -1.96, "Se": -1.7}, "in_equilibrium_with": ["the phases into which the crystal would decompose, in its place", "solid ZnS from the Materials Project"]}}, "structure": {"cell": {"a": 5.597}, "sites": [["Zn", "4e", 0.2436, 0.2436, 0.2436], ["Se", "3c", 0, 0.5, 0.5], ["S", "1a", 0, 0, 0]], "relaxed_in": "r²SCAN", "starting_structure": "an ordered model of a disordered alloy, made by putting other elements into a structure from the Materials Project or the Crystallography Open Database and relaxing it with the learned potential PET-OMat"}, "ground_state": {"method": "r²SCAN", "program": "our DFT code", "energy_above_hull_meV_per_atom": 7, "magnetic_order": "none"}, "notes_on_the_results": {"notes": ["Charges from +2 to −2 were calculated, in a supercell of 48 atoms whose images lie 9.7 Å apart. There, at one mean-value k-point, away from Γ, VASP relaxed 19 defect structures with PBEsol, and then, with r²SCAN, the best at each charge that the defect held. A relaxation stops, often at its first step in the second functional, once it is predicted to gain under 4 meV more in the first or 8 meV in the second, and that gain is counted. One that runs out of steps may have up to 50 meV left. The size correction (after Kumagai and Oba) uses a static permittivity of 9.3.", "Aligned by the mean electrostatic potential, HSE06's valence-band top lies 0.36 eV below r²SCAN's, and its conduction-band bottom 0.21 eV above r²SCAN's, whose gap is 2.01 eV with the supercell's settings. Unless it is said below, a deep level stays put while those edges move, so its depth changes by that edge's shift.", "With r²SCAN, VASP also relaxed the states that are stable or nearly so in a larger supercell, of 96 atoms whose images lie 13.7 Å apart, and corrected them likewise. That changed their energies by 0.00 eV at 0. The results include those changes, while the structures and any other state's energy are the first cell's. Counting from the valence-band top, the first cell alone gave no level in the gap.", "The defect is neutral at every Fermi level, with no level in the gap.", "At a charge of 0, it has 4 Zn at 2.35 Å, where Se had 4 Zn at 2.45 Å.", "These energies put the crystal 7 meV per atom above its competing phases of other formulas, which is within the functional's error, so it is taken as level with them, which narrows the chemical potentials' range or fixes them.", "At a charge of +2 at least one starting structure didn't settle, or rearranged the whole cell, and is left out.", "With the Fermi level at the valence-band top, the formation energy is 1.51 eV at a charge of +2, 4.18 eV at −1 and 7.25 eV at −2. By these runs those charges are never stable, and in a larger cell the defect may not keep them."]}, "run_times": {"this_property": ["Our DFT code, r²SCAN single point (8 atoms, 54 k-points): 5 s on 4 vCPUs (AMD EPYC).", "Our DFT code, HSE06 single point (8 atoms, 54 k-points): 9 s on 16 vCPUs (AMD EPYC).", "Our DFT code, r²SCAN single point with band energies (8 atoms, 108 k-points, bands at 4 k-points): 7 s on 4 vCPUs (AMD EPYC).", "Our DFT code, r²SCAN DFPT Γ-point phonons, permittivity and Born charges with their ground state (8 atoms, 5×5×5 k-mesh, 5×5×5 k-mesh for the density and further k-points of its own for the field's response): 20 s on 16 vCPUs (AMD EPYC).", "pydefect, finite-size charge corrections, 19 runs: 2 s each on 4 vCPUs (AMD EPYC), summing to 38 s.", "Its runs, timed or not, include those on the perfect crystal, and any on an element, but not those behind its hull of competing phases."]}}